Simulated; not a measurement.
{"formula": "La2Ru2Al", "space_group": "Immm", "property": "Bader charges", "method": {"name": "r²SCAN, with Bader's analysis of the density", "program": "our DFT code", "known_error": "In our tests on over 100 crystals, our DFT code's and VASP's mean charges of an element differed by 0.01 e in the median, and by about 0.3 e at most, in perchlorates, where our DFT code's match a calculation with all the electrons."}, "notes": ["A Bader charge is not an oxidation state: in a salt it's usually smaller, and in an alloy it also counts how the atoms share the space.", "Our own script averages the atoms' charges, and gives any maximum of the density on a bond between two like atoms of a non-metal or metalloid to those atoms.", "Electrons between the atoms, as in an electride, count as an atom's unless the density has a maximum there."], "structure": {"cell": {"a": 4, "b": 6.147, "c": 8.923}, "sites": [["La", "4i", 0, 0, 0.3034], ["Ru", "4g", 0, 0.2527, 0], ["Al", "2b", 0, 0.5, 0.5]], "relaxed_in": "r²SCAN", "starting_structure": "a calculated one from the Alexandria database"}, "values": {"mean_charges_e": {"La": 1.23, "Ru": -1.87, "Al": 1.27}, "mean_basin_volumes_Å3": {"La": 22.4, "Ru": 26.8, "Al": 11.3}}, "ground_state": {"method": "r²SCAN", "program": "our DFT code", "energy_above_hull_meV_per_atom": 76, "magnetic_order": "none"}, "notes_on_the_results": {"notes": ["The remaining notes are on the crystal's structure and ground state.", "Another structure of this formula, one built by analogy with a form of Ce₂Ru₂Al, in space group Cmce, lies 46 meV per atom below the crystal."]}, "run_times": {"this_property": ["Our DFT code, r²SCAN single point with Bader charges (5 atoms, 864 k-points): 12 s on 4 vCPUs (AMD EPYC)."]}}